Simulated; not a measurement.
{"formula": "ZrNBr", "space_group": "Pmmn", "property": "electric field gradients and quadrupole couplings", "method": {"name": "r²SCAN+rVV10", "program": "dft", "known_error": "In our tests on 74 crystals, 83 quadrupole couplings of various elements lay typically 10% from the measured ones, and within 25% four times in five, though small ones can be far off."}, "notes": ["The gradients are for atoms at rest. Vzz is the tensor's principal value of largest size. A coupling is the size of eQVzz/h, for the isotope's tabulated quadrupole moment Q (Stone, IAEA, INDC(NDS)-0833, 2021).", "The remaining notes are on the crystal's structure and ground state.", "A real form can lie above another if it is made at high pressure or temperature. DFT can also misrank two forms, as r²SCAN puts rutile above anatase, and hcp Co above bcc.", "The gap in r²SCAN+rVV10 is typically 20 to 30% too narrow, by our tests."], "structure": {"origin_choice": 2, "cell": {"a": 3.611, "b": 4.103, "c": 8.701}, "sites": [["Zr", "2a", 0.25, 0.25, 0.1017], ["N", "2b", 0.25, 0.75, 0.032], ["Br", "2b", 0.25, 0.75, 0.6586]], "relaxed_in": "r²SCAN+rVV10", "starting_structure": "a measured one from the Crystallography Open Database"}, "values": {"sites": {"Zr": {"Vzz_1e21_V_per_m2": 9.09, "asymmetry": 0.38, "isotope": "91Zr", "quadrupole_coupling_size_MHz": 38.7, "highest_NQR_line_MHz": 11.3}, "N": {"Vzz_1e21_V_per_m2": 0.56, "asymmetry": 0.45, "isotope": "14N", "quadrupole_coupling_size_MHz": 0.279, "highest_NQR_line_MHz": 0.24}, "Br": {"Vzz_1e21_V_per_m2": -9.27, "asymmetry": 0.29, "Vzz_axis": "along b", "isotope": "79Br", "quadrupole_coupling_size_MHz": 69.2, "highest_NQR_line_MHz": 35.1}}}, "ground_state": {"method": "r²SCAN+rVV10", "program": "dft", "energy_above_hull_meV_per_atom": 43, "magnetic_order": "none"}, "notes_on_the_results": {"notes": ["By Löwdin's projections, Br's p orbital along the axis of Vzz holds 1.87 electrons, and the two across it 1.76 each on average. These counts move charge from anions to cations, so they compare only between sites with like neighbours, and to about 0.03 electron. In our tests an imbalance of under 0.2 electron followed the gradient poorly.", "The remaining notes are on the crystal's structure and ground state.", "The crystal lies 43 meV per atom above another structure of this formula, one from the Materials Project in space group R-3m."]}, "run_times": {"this_property": ["r²SCAN+rVV10 single point with electric field gradients (6 atoms, 294 k-points): 9 s on 4 vCPUs (AMD EPYC).", "r²SCAN+rVV10 single point (6 atoms, 294 k-points): 12 s on 4 vCPUs (AMD EPYC).", "Together these used 84 vCPU-seconds."]}}